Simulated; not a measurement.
{"formula": "BaCaMnTe3", "space_group": "Cmcm", "property": "Bader charges", "method": {"name": "r²SCAN+rVV10, with Bader's analysis of the density", "program": "our DFT code", "known_error": "In our tests on over 100 crystals, our DFT code's and VASP's mean charges of an element differed by 0.01 e in the median, and by about 0.3 e at most, in perchlorates, where our DFT code's match a calculation with all the electrons."}, "notes": ["A Bader charge is not an oxidation state: in a salt it's usually smaller, and in an alloy it also counts how the atoms share the space.", "Our own script averages the atoms' charges, and gives any maximum of the density on a bond between two like atoms of a non-metal or metalloid to those atoms.", "The values leave out spin–orbit coupling.", "The remaining notes are on the crystal's structure and ground state.", "Without a U, the gap in r²SCAN+rVV10 of a compound with moments on an open d shell can be several times too narrow.", "With spin–orbit coupling a gap in r²SCAN+rVV10 is usually too narrow, so it needn't be nearer the real one than the gap without.", "r²SCAN+rVV10 can choose the wrong magnetic order, or give one to a crystal that really has none."], "caution": "The crystal's structure or ground state is in some doubt; see the notes after the results.", "values": {"mean_charges_e": {"Ba": 1.43, "Ca": 1.46, "Mn": 0.87, "Te": -1.26}, "mean_basin_volumes_Å3": {"Ba": 29.1, "Ca": 14.4, "Mn": 16.1, "Te": 46.8}}, "structure": {"cell": {"a": 4.559, "b": 15.016, "c": 11.677}, "sites": [["Ba", "4c", 0, 0.2487, 0.25], ["Ca", "4a", 0, 0, 0], ["Mn", "4c", 0, 0.532, 0.25], ["Te", "4c", 0, 0.9273, 0.25], ["Te", "8f", 0, 0.3604, 0.565]], "relaxed_in": "r²SCAN+rVV10", "starting_structure": "a calculated one from the Open Quantum Materials Database"}, "ground_state": {"method": "r²SCAN+rVV10", "program": "our DFT code", "energy_above_hull_meV_per_atom": 10, "magnetic_order": "antiferromagnetic"}, "repeats": [{"of": "Bader's analysis", "report": ["The program critic2 divided VASP's r²SCAN+rVV10 density of our DFT code's structure among the atoms by Bader's method.", "Bader charges, in e, as each element's mean: Ba +1.43, Ca +1.45, Mn +0.86 and Te −1.25."]}], "notes_on_the_results": {"notes": ["The remaining notes are on the crystal's structure and ground state.", "The ground state's band edges weren't searched for again with spin–orbit coupling, so its gap with that may be too wide."]}, "run_times": {"this_property": ["Our DFT code, r²SCAN+rVV10 single point with Bader charges (24 atoms, 48 k-points, spin-polarised): 1.8 min on 16 vCPUs (AMD EPYC)."]}}